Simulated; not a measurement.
{"formula": "Li2Ba2SbAs", "space_group": "P-6m2", "property": "point defect", "of": {"defect": "K on Ba's site"}, "method": {"name": "HSE06 supercell at one k-point, with the atoms held where r²SCAN+rVV10 left them after a search in PBEsol, and corrected for its size", "program": "VASP 6.6.1, with our DFT code for the band gap and the permittivities, and pydefect 0.10.1 for the correction"}, "notes": ["Charges from +1 to −1 were calculated, in a supercell of 48 atoms whose images lie 9.5 Å apart. There, at one mean-value k-point, away from Γ, VASP relaxed ten defect structures with PBEsol, and then, with r²SCAN+rVV10, the best at each charge that the defect held. A relaxation stops, often at its first step in the second functional, once it is predicted to gain under 4 meV more in the first or 8 meV in the second, and that gain is counted. One that runs out of steps may have up to 50 meV left. The size correction (after Kumagai and Oba) uses a static permittivity of 17 to 29 by axis.", "Only the nearest neighbours are listed, so longer bonds may be left out.", "A shallow level's depth isn't the hybrid's own, since the model takes its mass and permittivity from the study in r²SCAN.", "The remaining notes are on the crystal's structure and ground state.", "Without spin–orbit coupling, a narrow gap in r²SCAN+rVV10 of a compound of Sb, Te, Hg or Tl can be too wide as well as too narrow.", "With spin–orbit coupling a gap in r²SCAN+rVV10 is usually too narrow, so it needn't be nearer the real one than the gap without."], "values": {"host_band_gap_eV": 1.34, "stable_charges": [0, -1], "transition_levels": [{"charges": "0/-1", "above_valence_band_eV": 0.01, "below_conduction_band_eV": 1.33, "kind": "shallow acceptor"}]}, "structure": {"cell": {"a": 4.76, "c": 8.955}, "sites": [["Li", "1a", 0, 0, 0], ["Li", "1d", "1/3", "2/3", 0.5], ["Ba", "2i", "2/3", "1/3", 0.2402], ["Sb", "1b", 0, 0, 0.5], ["As", "1c", "1/3", "2/3", 0]], "relaxed_in": "r²SCAN+rVV10", "starting_structure": "a calculated one from the Open Quantum Materials Database"}, "ground_state": {"method": "r²SCAN+rVV10", "program": "our DFT code", "energy_above_hull_meV_per_atom": 14, "magnetic_order": "none"}, "notes_on_the_results": {"notes": ["VASP then ran HSE06 on two of the defect's structures and on the perfect cell, with the atoms held. Those are the states that were stable in r²SCAN or might become so, and the hybrid hasn't tested any other charge. The valence-band top is the perfect cell's highest level, moved by r²SCAN's step from its k-point to the true top, and the gap of 1.3 eV is HSE06's by our DFT code. These values leave out spin–orbit coupling, which narrows the ground state's gap by 0.16 eV.", "As the Fermi level rises through the gap, the defect's charge goes from 0 to −1. (0/−1) is shallow: no deeper state of its hole was found, and a hydrogen-like model with a calculated band mass of 0.37 free-electron masses binds it by roughly 0.012 eV. No positive state was found to be stable in the gap.", "Counting from the valence-band top, the study from r²SCAN+rVV10's energies, in the same gap, has (0/−1) shallow, about 0.012 eV from the valence-band top by a hydrogen-like model.", "At a charge of −1, it has 6 Li at 3.39 to 3.52 Å, 3 As at 3.61 Å, 3 Sb at 3.63 Å and 2 Ba at 4.29 to 4.58 Å, where Ba had 6 Li at 3.49 to 3.60 Å, 3 As at 3.49 Å, 3 Sb at 3.60 Å and 2 Ba at 4.30 to 4.65 Å."], "on_the_method": {"known_error": "Only two deep acceptors' levels were checked, which were 0.06 and 0.13 eV deeper than measured."}}, "run_times": {"this_property": ["Our DFT code, r²SCAN single point, 2 runs (6 atoms): 8 s (75 k-points) and 16 s (320 k-points) on 4 vCPUs (Intel Xeon).", "Our DFT code, r²SCAN single point with band energies, 3 runs (6 atoms): from 9 s (75 k-points, bands at 18 k-points) to 17 s (75 k-points, bands at 56 k-points) on 4 vCPUs (Intel Xeon), summing to 39 s.", "Our DFT code, HSE06 single point with band energies (6 atoms, 108 k-points, bands at 1 k-point): 53 s on 16 vCPUs (Intel Xeon).", "Our DFT code, r²SCAN DFPT Γ-point phonons, permittivity and Born charges with their ground state (6 atoms, 196 k-points, further k-points of its own for the field's response): 49 s on 16 vCPUs (Intel Xeon).", "pydefect, finite-size charge corrections, 13 runs: 2 to 3 s each on 4 vCPUs, summing to 31 s.", "Its runs, timed or not, include those on the perfect crystal, and the semilocal search for the defect's structures."]}}